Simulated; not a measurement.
{"formula": "BaIr2O6", "space_group": "P-31m", "property": "surface energy and work function", "of": {"face": "(1 0 -1 1)", "termination": "2 O, with Ir at 0.48 Å beneath it as cut"}, "method": {"name": "r²SCAN on a slab", "program": "dft", "known_error": "In our r²SCAN tests on four faces of Fe and Ni, work functions were 0.25 to 1.0 eV too low, and Fe's mean surface energy matched measurement; other magnets' are untested."}, "notes": ["Those differ slightly, which adds to the error of any difference between the runs, and can by itself fail a check.", "The slab was started in the crystal's magnetic order, and no other was tried at the face.", "The surface stress is rough: in our test on one face of a metal, it went from 0.8 to 1.9 N/m with the mesh and the thickness.", "The moments are sizes, for each element's outermost atoms, however deep those lie. Each is within a sphere whose radius is about 0.4 of its atom's shortest bond, so a change in that bond at the face changes the value by that alone.", "The cut breaks 5.2 Ba–O (2.70 Å) and 5.2 Ir–O (1.95 Å) bonds per nm², for the two new faces together.", "The slab is bare and stoichiometric. A learned potential (PET-OMat) chose its cut and starting positions, from which r²SCAN relaxed it. A reconstruction may have been missed, and no other thickness was tried.", "The values leave out spin–orbit coupling.", "The remaining notes are on the crystal's structure and ground state.", "Without a U, r²SCAN can turn an insulating oxide or halide with moments into a metal.", "r²SCAN can give a metal moments that are too large, or that the real one lacks, and can choose the wrong order."], "caution": "Some of these results are doubtful; see the notes after them.", "values": {"surface_energy_J_per_m2": 0.79, "work_function_eV": null, "tensile_surface_stress_averaged_over_directions_N_per_m": 0.6, "outer_atoms_move_out_from_slab_middle_A": {"O": 0.03}, "moment_within_spheres_of_topmost_atoms_μB": {"Ir": 0.45}, "their_moment_within_spheres_in_the_crystal_μB": {"Ir": 0.4}}, "structure": {"cell": {"a": 5.315, "c": 5.555}, "sites": [["Ba", "1a", 0, 0, 0], ["Ir", "2d", "1/3", "2/3", 0.5], ["O", "6k", 0.3949, 0, 0.3065]], "relaxed_in": "r²SCAN", "starting_structure": "a calculated one from the Open Quantum Materials Database", "slab": {"atoms": 54, "thickness_A": 10.6, "surface_cell": {"a": 5.32, "b": 14.43, "gamma": 90.0}}}, "ground_state": {"method": "r²SCAN", "program": "dft", "energy_above_hull_meV_per_atom": 21, "magnetic_order": "antiferromagnetic"}, "notes_on_the_results": {"notes": ["The crystal has next to no gap, but the slab has one of 0.24 eV, and its Fermi level is taken at the middle of that. So its levels are unreliable, and aren't given as values.", "The remaining notes are on the crystal's structure and ground state.", "Spin–orbit coupling takes the ground state's density of states at the Fermi level from 0.10 to 0.03 per eV per atom.", "The moments vanish in a run with spin–orbit coupling, so the magnetic order that is given may exist only without it."]}, "run_times": {"this_property": ["The learned potential PET-OMat, first guess at the structure, which DFT may not use (18 atoms): 8 s on 4 vCPUs (Intel Xeon).", "The learned potential PET-OMat, screening and relaxations of candidate slabs, 4 runs: from 1.7 min (at most 96 atoms, 1 face) to 6.1 min (at most 157 atoms, 4 faces) on 16 vCPUs (AMD EPYC), summing to 16 min.", "r²SCAN relaxation in a fixed cell, 5 runs (spin-polarised, cell with vacuum): from 83 s (36 atoms, 28 k-points, 5 steps) to 11 min (54 atoms, 28 k-points, 15 steps) on 16 vCPUs (AMD EPYC), summing to 20 min.", "r²SCAN single point, 6 runs (spin-polarised): from 75 s (18 atoms, 825 k-points) to 5.8 min (54 atoms, 55 k-points, cell with vacuum) on 16 vCPUs (AMD EPYC), summing to 16 min.", "r²SCAN single point with band energies, 3 runs (bands at 22 k-points, spin-polarised, cell with vacuum): from 2.6 min (36 atoms, 66 k-points) to 6.2 min (54 atoms, 55 k-points) on 16 vCPUs (AMD EPYC), summing to 12 min.", "r²SCAN single point (54 atoms, 55 k-points, spin-polarised, cell with vacuum): 21 min on 16 vCPUs (AMD EPYC).", "Together these used 23 vCPU-hours.", "These runs were for 4 cuts of its faces together."]}}